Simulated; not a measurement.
{"formula": "Au3Sn2Sb2", "space_group": "C2/m", "property": "electric field gradients and quadrupole couplings", "method": {"name": "r²SCAN+rVV10", "program": "dft", "known_error": "These runs use's own PAW data, which differ from the ground state's."}, "notes": ["The gradients are for atoms at rest. Vzz is the tensor's principal value of largest size. A coupling is the size of eQVzz/h, for the isotope's tabulated quadrupole moment Q (Stone, IAEA, INDC(NDS)-0833, 2021). A site's number counts its element's sites in the structure's order.", "Spin–orbit coupling is left out, which can move the gradients at and beside Au, Sn and Sb. In our tests it moved some heavy elements' by next to nothing, and Bi's in Bi₂Se₃ by over half."], "caution": "Some of these results are doubtful; see the notes after them.", "values": {"sites": {"Au1": {"Vzz_1e21_V_per_m2": -3.75, "asymmetry": 0.57, "Vzz_axis": "towards a neighbouring Au", "isotope": "197Au", "quadrupole_coupling_size_MHz": 49.6, "highest_NQR_line_MHz": 26.1}, "Au2": {"Vzz_1e21_V_per_m2": -10.6, "asymmetry": 0.82, "Vzz_axis": "along b", "isotope": "197Au", "quadrupole_coupling_size_MHz": 140, "highest_NQR_line_MHz": 77.3}, "Sn": {"Vzz_1e21_V_per_m2": 10.5, "asymmetry": 0.09}, "Sb": {"Vzz_1e21_V_per_m2": -13.3, "asymmetry": 0.83, "isotope": "121Sb", "quadrupole_coupling_size_MHz": 175, "highest_NQR_line_MHz": 47.6}}}, "structure": {"cell": {"a": 12.797, "b": 4.379, "c": 7.172, "beta": 123.38}, "sites": [["Au", "2a", 0, 0, 0], ["Au", "4i", 0.2738, 0, 0.2872], ["Sn", "4i", 0.3613, 0, 0.0102], ["Sb", "4i", 0.1051, 0, 0.4646]], "relaxed_in": "r²SCAN+rVV10", "starting_structure": "a calculated one from the Alexandria database"}, "ground_state": {"method": "r²SCAN+rVV10", "program": "dft", "energy_above_hull_meV_per_atom": 29, "magnetic_order": "none"}, "notes_on_the_results": {"notes": ["At Au1, a coarser mesh of k-points changes the gradient by 5%.", "By Löwdin's projections in the DFT code, Au1's d orbitals hold 9.61 electrons, and dxy + dx²−y² − (dxz + dyz)/2 − dz² is −0.02, with z along the axis of Vzz; Au2's d orbitals hold 9.60 electrons, and dxy + dx²−y² − (dxz + dyz)/2 − dz² is +0.05, with z along the axis of Vzz. These counts move charge from anions to cations, so they compare only between sites with like neighbours, and to about 0.03 electron. A positive imbalance makes Vzz more positive, but uneven p orbitals, which aren't counted, often outweigh it.", "The gradient at Au1 and Au2 is less sure than the known error says. Those of linear gold(I) were 11 to 38% too small, and those of square-planar gold(III) up to 1.9 mm/s off, most of all where the measured one is near zero.", "At Sn and Sb, a coarser mesh of k-points may change the gradient by up to a quarter, or by 0.04 × 10²¹ V/m² where it is small.", "Where the asymmetry is near 1, Vzz's sign and axis say little."]}, "run_times": {"this_property": ["r²SCAN+rVV10 single point with electric field gradients (7 atoms, 2,400 k-points): 38 s on 16 vCPUs (Intel Xeon).", "r²SCAN+rVV10 single point with electric field gradients on a coarser k-mesh as a check (7 atoms, 1,215 k-points): 3.7 min on 4 vCPUs (Intel Xeon).", "r²SCAN+rVV10 single point (7 atoms, 576 k-points): 19 s on 16 vCPUs (AMD EPYC).", "Together these used 30 vCPU-minutes."]}}